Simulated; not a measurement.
{"material": "amorphous SiO₂/largely crystalline HfO₂ with an oxide layer of 75% Ag and 25% Mg", "family": "dipole layers between amorphous silica and largely crystalline hafnia", "design": {"dopant": "Mg", "codopant": "Ag", "share": 75}, "added_cations_1e14_per_cm2": {"Ag": 5.44, "Mg": 1.81}, "method": "Learned potentials made this structure. NEP89 quenched the two films, and PET-MAD relaxed them, and then, with every mass set to 25 u, melted the middle of the stack at 5000 K, held it at 3200 K for 4.5 ps, cooled it to 1400 K in 9 ps and then to 100 K, and relaxed it. r²SCAN at 500 eV (PAW, Γ point, dipole correction) then relaxed it for up to 12 steps, towards 0.12 eV/Å. Atoms tagged 0 stayed where the potentials put them, and those tagged 2 moved as one body. The undoped stacks' and crystalline oxides' values were calculated beforehand in the DFT code, with the same PAW files. A threshold shift is the vacuum step of a blank, which is the same stack with a layer of HfO₂, less this stack's.", "check_against_measurements": "This method missed its check: for six elements, differences between mean shifts were 0.32 V off, where 0.25 was allowed and predicting no change gives 0.44. That supports a large change's direction, and not its size. The other quantities are unchecked. No measured shift was compared for Ag.", "limits": "There is no silicon channel, gate metal or fixed charge, and the layer was put at the interface by hand. The potentials have no explicit long-range electrostatics. PET-MAD's energies favour large dipoles more than r²SCAN's do, so it probably exaggerates differences between layers. The slab's free faces can set its gap. The melt's height is fixed by an assumed volume for each oxide, which the added thickness mostly repeats.", "note": "This is one small glass. Its step scatters from glass to glass by 0.6 to 1.2 V, depending on the layer, so only the mean of many is a prediction. A state's shares are as the DFT code divides it among the atoms, and another division would give other shares.", "zero_of_the_shifts": "The blank only adds HfO₂ to HfO₂, which should shift nothing, yet its vacuum step lies 0.26 ± 0.05 V from that of the stack with no layer, for an unknown cause. So the zero of these shifts is unsure by about that much, and those from the blank were mostly more negative than the measured ones.", "threshold_shift_of_all_cells_V": {"mean": -0.831, "standard_error": 0.078, "cells": 123, "mean_from_the_stack_with_no_layer": -0.569}, "r2SCAN": {"vacuum_step_hafnia_less_silica_eV": 0.106, "slab_gap_eV": 2.185, "highest_filled_state_shares": {"O": 0.36, "Si": 0.01, "Hf": 0.03, "Ag": 0.6, "Mg": 0.0}, "lowest_empty_state_shares": {"O": 0.46, "Si": 0.1, "Hf": 0.0, "Ag": 0.43, "Mg": 0.0}, "threshold_shift_V": -2.029, "largest_force_left_eV_per_angstrom": 0.04, "dopants": {"Ag": {"effective_coordination_number": 2.89, "oxygen_bond_angstrom": 2.308, "share_of_its_oxygens_on_Si": 0.53, "share_of_its_oxygens_on_Hf": 0.6}, "Mg": {"effective_coordination_number": 3.96, "oxygen_bond_angstrom": 2.038, "share_of_its_oxygens_on_Si": 0.12, "share_of_its_oxygens_on_Hf": 1.0}}, "Si_O_Si_bridges": 42, "oxygens_on_one_Si": 12, "O_O_bonds": 0}, "structure_from_the_learned_potentials": {"cell_angstrom": [10.5, 10.5, 28.0], "elements": "O O O O O Si O Si O O O O Si O Si O Si O Si O O O O Si O Si Si Si O Si O O O Si O Si Si O Si Si O O Si O O Si O Si O O O O O O O Si Si O O O O Si O O O O O O Si O O Si O O O O Hf O Hf Hf Hf Hf O O O O O O O Hf O O O O O O Hf O Hf Hf O O O O O O Hf O O O O Hf O Hf O O O Hf O Hf O O O O Hf O O O O O Hf Hf Hf O O Hf Hf O O Hf O Hf Hf Hf Ag O Mg Ag O O O Ag Ag Ag Mg O Ag", "tags": "1110100010101001100111111110100100011111110100100011001110100000010000101121112222212122212111212212111121221121212122222211221222121111121121121111111111111", "positions_angstrom": [[3.714, 3.078, 12.614], [2.719, 7.888, 9.85], [4.755, 2.529, 15.311], [7.817, 4.798, 7.808], [1.362, 9.565, 12.236], [1.522, 1.25, 6.057], [5.402, 3.393, 7.551], [4.64, 0.647, 6.188], [5.806, 7.385, 15.599], [2.52, 8.545, 5.237], [0.129, 3.797, 11.891], [1.077, 5.396, 6.538], [4.389, 0.405, 9.31], [9.558, 6.74, 7.769], [8.636, 4.002, 6.651], [9.418, 0.95, 8.884], [2.357, 8.779, 13.266], [3.071, 0.876, 5.943], [10.462, 2.067, 8.41], [3.632, 8.377, 12.317], [0.104, 0.582, 13.876], [7.242, 6.454, 9.493], [4.538, 0.696, 13.11], [9.196, 3.991, 11.189], [7.29, 0.26, 10.327], [0.555, 0.474, 12.33], [4.06, 8.32, 10.789], [1.106, 8.886, 5.954], [4.726, 4.839, 9.462], [4.436, 5.568, 5.556], [0.708, 10.421, 5.494], [0.689, 2.845, 9.585], [4.964, 9.688, 5.554], [10.241, 6.297, 6.349], [1.336, 2.779, 5.451], [6.026, 8.63, 16.603], [6.701, 4.103, 12.682], [4.462, 1.584, 10.439], [4.741, 1.916, 12.076], [8.645, 1.04, 10.331], [6.399, 4.536, 14.19], [9.433, 5.163, 9.988], [2.011, 4.146, 6.084], [1.686, 7.339, 13.71], [1.316, 8.785, 7.581], [4.153, 4.334, 8.035], [8.537, 2.69, 10.513], [5.995, 3.208, 6.026], [0.04, 7.7, 5.571], [4.352, 5.691, 7.176], [2.276, 1.837, 15.44], [8.682, 1.048, 15.942], [7.597, 3.036, 5.921], [9.241, 5.176, 5.682], [2.881, 10.334, 8.951], [1.344, 3.096, 11.046], [5.815, 5.8, 10.194], [9.753, 3.099, 7.392], [6.074, 5.11, 11.59], [5.626, 4.54, 5.162], [3.855, 8.33, 7.476], [4.02, 8.399, 5.846], [4.667, 7.1, 5.11], [5.421, 1.825, 5.422], [1.115, 1.322, 7.602], [4.863, 9.562, 10.14], [2.792, 3.655, 7.437], [5.012, 0.698, 7.772], [2.661, 8.774, 8.498], [3.067, 4.83, 5.042], [2.427, 4.238, 10.744], [8.626, 5.834, 8.737], [1.301, 4.289, 14.719], [6.307, 3.212, 18.547], [2.272, 2.06, 22.957], [3.668, 5.344, 14.834], [0.587, 9.511, 18.913], [5.704, 5.971, 19.388], [7.521, 8.457, 22.53], [2.27, 5.871, 21.435], [0.521, 8.458, 22.533], [0.521, 3.207, 22.532], [7.522, 6.984, 21.142], [9.357, 0.231, 19.293], [0.52, 9.709, 20.948], [9.848, 8.048, 18.562], [0.522, 1.736, 21.142], [5.772, 7.312, 22.956], [0.522, 4.459, 20.95], [9.976, 10.206, 15.524], [9.269, 9.751, 22.903], [4.936, 8.46, 17.861], [2.5, 8.551, 18.926], [2.76, 9.595, 14.572], [9.27, 2.06, 22.956], [9.678, 8.21, 15.592], [4.022, 8.457, 22.533], [7.52, 1.734, 21.142], [3.993, 10.048, 18.816], [5.77, 5.871, 21.434], [7.49, 5.654, 16.93], [2.214, 5.785, 19.313], [7.476, 8.594, 17.36], [9.253, 5.385, 19.145], [2.271, 7.31, 22.958], [5.704, 9.985, 15.806], [5.77, 0.622, 21.432], [9.271, 7.31, 22.958], [5.802, 0.239, 19.314], [6.23, 2.6, 12.285], [4.019, 4.457, 20.951], [0.648, 4.574, 18.64], [7.52, 9.708, 20.946], [5.574, 5.472, 15.753], [4.019, 9.707, 20.949], [2.494, 3.377, 18.347], [2.268, 9.752, 22.906], [2.27, 0.622, 21.433], [0.521, 6.985, 21.143], [9.271, 0.622, 21.431], [5.771, 2.061, 22.957], [5.77, 4.503, 22.908], [0.078, 2.853, 17.791], [0.68, 10.458, 17.078], [7.521, 3.206, 22.533], [4.021, 1.735, 21.143], [2.736, 7.063, 16.698], [4.02, 6.984, 21.146], [7.519, 4.458, 20.949], [2.268, 4.502, 22.909], [7.234, 4.863, 18.809], [9.271, 5.871, 21.433], [4.108, 0.52, 15.129], [0.27, 5.765, 16.901], [1.564, 1.667, 11.807], [3.154, 3.412, 14.458], [3.654, 6.83, 18.375], [9.27, 4.5, 22.906], [2.153, 0.6, 19.281], [1.728, 6.142, 15.35], [5.771, 9.752, 22.906], [1.849, 1.737, 17.45], [9.1, 7.042, 17.087], [4.021, 3.206, 22.534], [1.48, 5.738, 9.403], [3.64, 0.632, 17.198], [4.352, 3.785, 18.906], [7.332, 8.705, 9.949], [4.528, 5.164, 17.401], [8.287, 4.389, 12.446], [9.723, 0.485, 11.433], [8.34, 2.111, 18.195], [10.092, 2.884, 15.248], [6.838, 2.026, 15.616], [7.599, 9.797, 18.992], [5.1, 7.156, 10.575], [2.336, 5.75, 12.259]]}, "structure_after_r2SCAN": {"cell_angstrom": [10.5, 10.5, 28.0], "elements": "O O O O O Si O Si O O O O Si O Si O Si O Si O O O O Si O Si Si Si O Si O O O Si O Si Si O Si Si O O Si O O Si O Si O O O O O O O Si Si O O O O Si O O O O O O Si O O Si O O O O Hf O Hf Hf Hf Hf O O O O O O O Hf O O O O O O Hf O Hf Hf O O O O O O Hf O O O O Hf O Hf O O O Hf O Hf O O O O Hf O O O O O Hf Hf Hf O O Hf Hf O O Hf O Hf Hf Hf Ag O Mg Ag O O O Ag Ag Ag Mg O Ag", "tags": "1110100010101001100111111110100100011111110100100011001110100000010000101121112222212122212111212212111121221121212122222211221222121111121121121111111111111", "positions_angstrom": [[3.788, 3.17, 12.508], [2.746, 7.908, 9.856], [4.867, 2.582, 15.178], [7.817, 4.798, 7.808], [1.464, 9.612, 12.129], [1.522, 1.25, 6.057], [5.402, 3.393, 7.551], [4.64, 0.647, 6.188], [5.957, 7.532, 15.463], [2.52, 8.545, 5.237], [0.213, 3.811, 11.847], [1.077, 5.396, 6.538], [4.386, 0.415, 9.291], [9.558, 6.74, 7.769], [8.636, 4.002, 6.651], [9.408, 0.948, 8.855], [2.436, 8.854, 13.201], [3.071, 0.876, 5.943], [10.462, 2.067, 8.41], [3.745, 8.449, 12.301], [0.243, 0.675, 13.782], [7.253, 6.499, 9.434], [4.577, 0.743, 12.997], [9.26, 3.986, 11.186], [7.342, 0.265, 10.394], [0.672, 0.525, 12.245], [4.111, 8.34, 10.766], [1.106, 8.886, 5.954], [4.76, 4.85, 9.447], [4.436, 5.568, 5.556], [0.708, 10.421, 5.494], [0.698, 2.878, 9.545], [4.964, 9.688, 5.554], [10.241, 6.297, 6.349], [1.336, 2.779, 5.451], [6.183, 8.776, 16.47], [6.778, 4.112, 12.639], [4.491, 1.625, 10.368], [4.789, 1.976, 11.999], [8.695, 1.05, 10.33], [6.445, 4.58, 14.119], [9.433, 5.179, 9.991], [2.011, 4.146, 6.084], [1.764, 7.412, 13.601], [1.316, 8.785, 7.581], [4.153, 4.334, 8.035], [8.594, 2.699, 10.492], [5.995, 3.208, 6.026], [0.04, 7.7, 5.571], [4.352, 5.691, 7.176], [2.378, 1.975, 15.335], [8.819, 1.148, 15.846], [7.597, 3.036, 5.921], [9.241, 5.176, 5.682], [2.879, 10.338, 8.943], [1.42, 3.137, 10.972], [5.853, 5.817, 10.156], [9.753, 3.099, 7.392], [6.228, 5.134, 11.519], [5.626, 4.54, 5.162], [3.855, 8.33, 7.476], [4.02, 8.399, 5.846], [4.667, 7.1, 5.11], [5.421, 1.825, 5.422], [1.115, 1.322, 7.602], [4.902, 9.566, 10.074], [2.792, 3.655, 7.437], [5.012, 0.698, 7.772], [2.661, 8.774, 8.498], [3.067, 4.83, 5.042], [2.464, 4.299, 10.623], [8.626, 5.834, 8.737], [1.436, 4.427, 14.607], [6.472, 3.386, 18.402], [2.447, 2.242, 22.825], [3.801, 5.457, 14.753], [0.76, 9.671, 18.798], [5.887, 6.156, 19.253], [7.697, 8.64, 22.398], [2.445, 6.053, 21.303], [0.696, 8.641, 22.401], [0.697, 3.389, 22.4], [7.697, 7.166, 21.01], [9.531, 0.412, 19.159], [0.696, 9.891, 20.816], [10.01, 8.227, 18.444], [0.697, 1.918, 21.011], [5.948, 7.495, 22.824], [0.697, 4.641, 20.818], [10.128, 10.322, 15.446], [9.444, 9.934, 22.772], [5.111, 8.624, 17.739], [2.677, 8.719, 18.809], [2.798, 9.688, 14.504], [9.446, 2.242, 22.824], [9.874, 8.322, 15.5], [4.197, 8.639, 22.402], [7.696, 1.917, 21.01], [4.168, 10.214, 18.693], [5.946, 6.053, 21.302], [7.638, 5.815, 16.806], [2.378, 5.951, 19.18], [7.642, 8.758, 17.208], [9.422, 5.586, 19.008], [2.446, 7.493, 22.827], [5.82, 10.111, 15.654], [5.945, 0.804, 21.3], [9.446, 7.493, 22.826], [5.972, 0.416, 19.172], [6.29, 2.63, 12.199], [4.194, 4.639, 20.819], [0.811, 4.734, 18.541], [7.696, 9.89, 20.815], [5.728, 5.628, 15.663], [4.194, 9.889, 20.817], [2.662, 3.549, 18.194], [2.444, 9.934, 22.775], [2.446, 0.804, 21.301], [0.697, 7.168, 21.012], [9.446, 0.805, 21.299], [5.946, 2.244, 22.825], [5.946, 4.685, 22.777], [0.227, 3.008, 17.692], [0.842, 10.611, 16.97], [7.696, 3.389, 22.401], [4.196, 1.917, 21.012], [2.916, 7.22, 16.578], [4.196, 7.166, 21.014], [7.694, 4.64, 20.818], [2.443, 4.684, 22.778], [7.404, 5.026, 18.691], [9.447, 6.054, 21.302], [4.19, 0.606, 15.033], [0.444, 5.91, 16.807], [1.678, 1.7, 11.689], [3.287, 3.531, 14.378], [3.82, 7.006, 18.266], [9.446, 4.683, 22.774], [2.325, 0.777, 19.161], [1.87, 6.273, 15.278], [5.947, 9.935, 22.774], [1.991, 1.893, 17.352], [9.269, 7.184, 16.998], [4.196, 3.389, 22.402], [1.398, 5.87, 9.476], [3.777, 0.774, 17.074], [4.51, 3.953, 18.787], [7.373, 8.724, 9.976], [4.686, 5.326, 17.292], [8.382, 4.347, 12.472], [9.831, 0.508, 11.364], [8.506, 2.302, 18.087], [10.213, 3.032, 15.172], [6.939, 2.101, 15.607], [7.768, 9.979, 18.853], [5.122, 7.154, 10.561], [2.396, 5.773, 12.213]]}, "run_times": ["melt and quench of 2 cells with the learned potential PET-MAD, 64 runs (157 atoms): 2,581 to 6,597 s each on 4 vCPUs (AMD EPYC, Intel Xeon).", "r²SCAN relaxation, 125 runs (157 atoms): 120 to 1,118 s each on 16 vCPUs (AMD EPYC, Intel Xeon).", "HSE06 single point, 4 runs (157 atoms): 373 to 488 s each on 16 vCPUs (AMD EPYC)."]}